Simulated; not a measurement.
{"material": "amorphous Tb₂Zr₂O₇ on GaN", "family": "amorphous insulators on GaN and silicon carbide", "design": {"channel": "GaN", "host": "Zr", "guest": "Tb", "share": 0.5, "nitrogen": 0}, "what": "one periodic stack of amorphous Tb₂Zr₂O₇ and GaN(0001), with two interfaces", "formula": "Ga120Tb18Zr18H18N120O72", "method": "Quenched from the melt with the learned potential PET-MAD, and partly relaxed in r²SCAN (our DFT code) with the channel's inner planes held. The barriers use this stack's line-up, HSE06 edges for the channel, and dielectric-dependent PBE0 edges for the vibrating glass. The channel is two mirrored halves, whose backs are capped with hydrogen and face each other across a gap.", "check_against_measurements": {"summary": "Barriers for holes were compared with 18 photoemission values from three groups, mostly of simple oxides on GaN. A change of insulator within one group's values was 0.63 eV off, against 1.03 eV for predicting no change, but among the metal oxides alone it was hardly better than predicting no change. Barriers for electrons failed the same check (1.6 eV off, no better than no change), and oxynitrides, the interface's own dipole and the other properties are unchecked.", "properties": {"barrier for holes": {"bar": "missed, with an error in a change of 0.63 eV, where 0.5 was allowed and predicting no change gives 1.03", "least_change_taken_as_resolved": "0.65 eV"}}, "failed": {"barrier for electrons": "an error in a change of 1.63 eV, against a bar of 0.50 and 1.60 for predicting no change"}}, "known_limit": "Against 12 measured cases on GaN and SiC, ten of this method's conduction edges were within about 0.8 eV, as often high as low. MgO's was about 3 eV too low, and that of an oxide of Al and Ti 1.5 eV too high. So a change in the barrier for electrons between insulators was no better than predicting none. Where our DFT code holds a lanthanide's 4f shell in the core, it uses pslibrary's PAW files with an added f projector. That projector was set by agreement with VASP, so a repeat in VASP isn't wholly independent.", "caveats": ["The learned potential treated Tb as Y. DFT has Tb with its 4f shell in the core, so the edges leave out any 4f levels.", "By our own rule, a cell is partly crystallised if its cations' strongest Bragg peak is over half a perfect crystal's. Glassy ones have 0.15 to 0.4 of it, and some lie between.", "The hybrid's gaps of these glasses can miss those of real films by about 2 eV either way. Silica's is 9.9 eV against a measured 8.9 (Afanas'ev and Stesmans, 2000), and MgO's barriers on GaN are 2.3 eV for holes and 0.1 for electrons, against a measured 1.2 and 2.8 (Supardan and colleagues, 2019)."], "against_photoemission": "This very pair wasn't compared. In the check's ZrO₂ on GaN, the insulator's conduction edge over the channel's valence edge is 0.32 eV below one group's measured value, and the barrier for holes is 0.75 eV above one group's measured value. This design may miss by another amount.", "quench_ps": 13.8, "partly_crystallised": false, "strongest_bragg_peak_of_the_cations": 0.325, "barriers_ev": {"electrons": 1.999, "holes": 0.585}, "r2scan_gap_at_one_k_point_ev": 1.881, "largest_force_left_ev_angstrom": 0.134, "structure_from_learned_potential": {"lattice_angstrom": [[9.567, 5.524, 0.0], [-9.567, 5.524, 0.0], [0.0, 0.0, 44.953]], "sites_fractional": [["Ga", 0.0016, 0.5051, 0.6212], ["Ga", 0.1635, 0.8308, 0.625], ["Ga", 0.9992, 0.9952, 0.6246], ["Ga", 0.1547, 0.3261, 0.6241], ["Ga", 0.3328, 0.6709, 0.6249], ["Ga", 0.3293, 0.1696, 0.6266], ["Ga", 0.495, 0.5024, 0.6249], ["Ga", 0.6652, 0.8359, 0.6251], ["Ga", 0.4964, 0.0005, 0.6241], ["Ga", 0.6639, 0.3359, 0.6248], ["Ga", 0.8315, 0.6679, 0.6227], ["Ga", 0.8276, 0.1656, 0.623], ["N", 0.1692, 0.6703, 0.6089], ["N", 0.3288, 0.0015, 0.6113], ["N", 0.1628, 0.164, 0.6103], ["N", 0.3256, 0.4981, 0.6116], ["N", 0.4995, 0.8351, 0.6098], ["N", 0.4968, 0.3357, 0.6107], ["N", 0.6629, 0.6681, 0.6104], ["N", 0.8337, 0.0003, 0.6104], ["N", 0.6621, 0.1688, 0.6101], ["N", 0.8305, 0.4999, 0.6098], ["N", 0.999, 0.8313, 0.6092], ["N", 0.9942, 0.333, 0.6089], ["Ga", 0.1679, 0.668, 0.566], ["Ga", 0.3324, 0.0004, 0.5673], ["Ga", 0.1665, 0.166, 0.5668], ["Ga", 0.3323, 0.4999, 0.5671], ["Ga", 0.5001, 0.8336, 0.5666], ["Ga", 0.4993, 0.3333, 0.567], ["Ga", 0.6659, 0.667, 0.5666], ["Ga", 0.8336, 0.9997, 0.5667], ["Ga", 0.6659, 0.1671, 0.5665], ["Ga", 0.8324, 0.4995, 0.5661], ["Ga", 0.0005, 0.8333, 0.5662], ["Ga", 0.9995, 0.333, 0.5659], ["N", 0.0, 0.5, 0.5521], ["N", 0.1667, 0.8333, 0.5521], ["N", 0.0, 0.0, 0.5521], ["N", 0.1667, 0.3333, 0.5521], ["N", 0.3333, 0.6667, 0.5521], ["N", 0.3333, 0.1667, 0.5521], ["N", 0.5, 0.5, 0.5521], ["N", 0.6667, 0.8333, 0.5521], ["N", 0.5, 0.0, 0.5521], ["N", 0.6667, 0.3333, 0.5521], ["N", 0.8333, 0.6667, 0.5521], ["N", 0.8333, 0.1667, 0.5521], ["Ga", 0.0, 0.5, 0.5086], ["Ga", 0.1667, 0.8333, 0.5086], ["Ga", 0.0, 0.0, 0.5086], ["Ga", 0.1667, 0.3333, 0.5086], ["Ga", 0.3333, 0.6667, 0.5086], ["Ga", 0.3333, 0.1667, 0.5086], ["Ga", 0.5, 0.5, 0.5086], ["Ga", 0.6667, 0.8333, 0.5086], ["Ga", 0.5, 0.0, 0.5086], ["Ga", 0.6667, 0.3333, 0.5086], ["Ga", 0.8333, 0.6667, 0.5086], ["Ga", 0.8333, 0.1667, 0.5086], ["N", 0.1667, 0.6667, 0.4944], ["N", 0.3333, 1.0, 0.4944], ["N", 0.1667, 0.1667, 0.4944], ["N", 0.3333, 0.5, 0.4944], ["N", 0.5, 0.8333, 0.4944], ["N", 0.5, 0.3333, 0.4944], ["N", 0.6667, 0.6667, 0.4944], ["N", 0.8333, 1.0, 0.4944], ["N", 0.6667, 0.1667, 0.4944], ["N", 0.8333, 0.5, 0.4944], ["N", 0.0, 0.8333, 0.4944], ["N", 1.0, 0.3333, 0.4944], ["Ga", 0.1667, 0.6667, 0.4508], ["Ga", 0.3333, 1.0, 0.4508], ["Ga", 0.1667, 0.1667, 0.4508], ["Ga", 0.3333, 0.5, 0.4508], ["Ga", 0.5, 0.8333, 0.4508], ["Ga", 0.5, 0.3333, 0.4508], ["Ga", 0.6667, 0.6667, 0.4508], ["Ga", 0.8333, 1.0, 0.4508], ["Ga", 0.6667, 0.1667, 0.4508], ["Ga", 0.8333, 0.5, 0.4508], ["Ga", 0.0, 0.8333, 0.4508], ["Ga", 1.0, 0.3333, 0.4508], ["N", 0.0, 0.5, 0.4366], ["N", 0.1667, 0.8333, 0.4366], ["N", 0.0, 0.0, 0.4366], ["N", 0.1667, 0.3333, 0.4366], ["N", 0.3333, 0.6667, 0.4366], ["N", 0.3333, 0.1667, 0.4366], ["N", 0.5, 0.5, 0.4366], ["N", 0.6667, 0.8333, 0.4366], ["N", 0.5, 0.0, 0.4366], ["N", 0.6667, 0.3333, 0.4366], ["N", 0.8333, 0.6667, 0.4366], ["N", 0.8333, 0.1667, 0.4366], ["Ga", 0.0, 0.5, 0.3931], ["Ga", 0.1667, 0.8333, 0.3931], ["Ga", 0.0, 0.0, 0.3931], ["Ga", 0.1667, 0.3333, 0.3931], ["Ga", 0.3333, 0.6667, 0.3931], ["Ga", 0.3333, 0.1667, 0.3931], ["Ga", 0.5, 0.5, 0.3931], ["Ga", 0.6667, 0.8333, 0.3931], ["Ga", 0.5, 0.0, 0.3931], ["Ga", 0.6667, 0.3333, 0.3931], ["Ga", 0.8333, 0.6667, 0.3931], ["Ga", 0.8333, 0.1667, 0.3931], ["N", 0.1667, 0.6667, 0.3788], ["N", 0.3333, 1.0, 0.3788], ["N", 0.1667, 0.1667, 0.3788], ["N", 0.3333, 0.5, 0.3788], ["N", 0.5, 0.8333, 0.3788], ["N", 0.5, 0.3333, 0.3788], ["N", 0.6667, 0.6667, 0.3788], ["N", 0.8333, 1.0, 0.3788], ["N", 0.6667, 0.1667, 0.3788], ["N", 0.8333, 0.5, 0.3788], ["N", 0.0, 0.8333, 0.3788], ["N", 1.0, 0.3333, 0.3788], ["H", 0.3333, 1.0, 0.3561], ["H", 0.1667, 0.1667, 0.3561], ["H", 0.3333, 0.5, 0.3561], ["H", 0.5, 0.8333, 0.3561], ["H", 0.6667, 0.6667, 0.3561], ["H", 0.6667, 0.1667, 0.3561], ["H", 0.8333, 0.5, 0.3561], ["H", 0.0, 0.8333, 0.3561], ["H", 1.0, 0.3333, 0.3561], ["Ga", 0.0063, 0.4976, 0.001], ["Ga", 0.1635, 0.8274, 0.9992], ["Ga", 0.0012, 0.0031, 0.9994], ["Ga", 0.1722, 0.335, 0.9978], ["Ga", 0.329, 0.666, 0.9986], ["Ga", 0.3349, 0.1664, 0.9998], ["Ga", 0.504, 0.4995, 0.9989], ["Ga", 0.6679, 0.8341, 0.9991], ["Ga", 0.5025, 0.9989, 0.0068], ["Ga", 0.6721, 0.3337, 0.0006], ["Ga", 0.8363, 0.6681, 0.0073], ["Ga", 0.8446, 0.17, 0.0005], ["N", 0.1667, 0.6662, 0.0155], ["N", 0.3327, 0.9974, 0.0133], ["N", 0.1702, 0.1665, 0.0141], ["N", 0.3396, 0.5035, 0.0132], ["N", 0.4985, 0.8302, 0.0143], ["N", 0.5038, 0.3321, 0.0138], ["N", 0.6678, 0.6664, 0.0143], ["N", 0.8344, 0.9993, 0.0147], ["N", 0.6715, 0.1667, 0.0141], ["N", 0.8369, 0.5001, 0.0145], ["N", 0.0019, 0.8369, 0.0145], ["N", 0.0086, 0.3343, 0.0156], ["Ga", 0.1671, 0.6665, 0.058], ["Ga", 0.3316, 0.9997, 0.0581], ["Ga", 0.1668, 0.1675, 0.0573], ["Ga", 0.3334, 0.5, 0.0568], ["Ga", 0.4993, 0.8307, 0.0582], ["Ga", 0.5001, 0.3335, 0.0575], ["Ga", 0.6649, 0.6664, 0.0583], ["Ga", 0.8338, 0.9999, 0.0576], ["Ga", 0.669, 0.1678, 0.0585], ["Ga", 0.8343, 0.4989, 0.0587], ["Ga", 0.0019, 0.8359, 0.0584], ["Ga", 0.0022, 0.3335, 0.0581], ["N", 0.0, 0.5, 0.072], ["N", 0.1667, 0.8333, 0.072], ["N", 0.0, 0.0, 0.072], ["N", 0.1667, 0.3333, 0.072], ["N", 0.3333, 0.6667, 0.072], ["N", 0.3333, 0.1667, 0.072], ["N", 0.5, 0.5, 0.072], ["N", 0.6667, 0.8333, 0.072], ["N", 0.5, 0.0, 0.072], ["N", 0.6667, 0.3333, 0.072], ["N", 0.8333, 0.6667, 0.072], ["N", 0.8333, 0.1667, 0.072], ["Ga", 0.0, 0.5, 0.1155], ["Ga", 0.1667, 0.8333, 0.1155], ["Ga", 0.0, 0.0, 0.1155], ["Ga", 0.1667, 0.3333, 0.1155], ["Ga", 0.3333, 0.6667, 0.1155], ["Ga", 0.3333, 0.1667, 0.1155], ["Ga", 0.5, 0.5, 0.1155], ["Ga", 0.6667, 0.8333, 0.1155], ["Ga", 0.5, 0.0, 0.1155], ["Ga", 0.6667, 0.3333, 0.1155], ["Ga", 0.8333, 0.6667, 0.1155], ["Ga", 0.8333, 0.1667, 0.1155], ["N", 0.1667, 0.6667, 0.1298], ["N", 0.3333, 1.0, 0.1298], ["N", 0.1667, 0.1667, 0.1298], ["N", 0.3333, 0.5, 0.1298], ["N", 0.5, 0.8333, 0.1298], ["N", 0.5, 0.3333, 0.1298], ["N", 0.6667, 0.6667, 0.1298], ["N", 0.8333, 1.0, 0.1298], ["N", 0.6667, 0.1667, 0.1298], ["N", 0.8333, 0.5, 0.1298], ["N", 0.0, 0.8333, 0.1298], ["N", 1.0, 0.3333, 0.1298], ["Ga", 0.1667, 0.6667, 0.1733], ["Ga", 0.3333, 1.0, 0.1733], ["Ga", 0.1667, 0.1667, 0.1733], ["Ga", 0.3333, 0.5, 0.1733], ["Ga", 0.5, 0.8333, 0.1733], ["Ga", 0.5, 0.3333, 0.1733], ["Ga", 0.6667, 0.6667, 0.1733], ["Ga", 0.8333, 1.0, 0.1733], ["Ga", 0.6667, 0.1667, 0.1733], ["Ga", 0.8333, 0.5, 0.1733], ["Ga", 0.0, 0.8333, 0.1733], ["Ga", 1.0, 0.3333, 0.1733], ["N", 0.0, 0.5, 0.1876], ["N", 0.1667, 0.8333, 0.1876], ["N", 0.0, 0.0, 0.1876], ["N", 0.1667, 0.3333, 0.1876], ["N", 0.3333, 0.6667, 0.1876], ["N", 0.3333, 0.1667, 0.1876], ["N", 0.5, 0.5, 0.1876], ["N", 0.6667, 0.8333, 0.1876], ["N", 0.5, 0.0, 0.1876], ["N", 0.6667, 0.3333, 0.1876], ["N", 0.8333, 0.6667, 0.1876], ["N", 0.8333, 0.1667, 0.1876], ["Ga", 0.0, 0.5, 0.2311], ["Ga", 0.1667, 0.8333, 0.2311], ["Ga", 0.0, 0.0, 0.2311], ["Ga", 0.1667, 0.3333, 0.2311], ["Ga", 0.3333, 0.6667, 0.2311], ["Ga", 0.3333, 0.1667, 0.2311], ["Ga", 0.5, 0.5, 0.2311], ["Ga", 0.6667, 0.8333, 0.2311], ["Ga", 0.5, 0.0, 0.2311], ["Ga", 0.6667, 0.3333, 0.2311], ["Ga", 0.8333, 0.6667, 0.2311], ["Ga", 0.8333, 0.1667, 0.2311], ["N", 0.1667, 0.6667, 0.2453], ["N", 0.3333, 1.0, 0.2453], ["N", 0.1667, 0.1667, 0.2453], ["N", 0.3333, 0.5, 0.2453], ["N", 0.5, 0.8333, 0.2453], ["N", 0.5, 0.3333, 0.2453], ["N", 0.6667, 0.6667, 0.2453], ["N", 0.8333, 1.0, 0.2453], ["N", 0.6667, 0.1667, 0.2453], ["N", 0.8333, 0.5, 0.2453], ["N", 0.0, 0.8333, 0.2453], ["N", 1.0, 0.3333, 0.2453], ["H", 0.3333, 1.0, 0.268], ["H", 0.1667, 0.1667, 0.268], ["H", 0.3333, 0.5, 0.268], ["H", 0.5, 0.8333, 0.268], ["H", 0.6667, 0.6667, 0.268], ["H", 0.6667, 0.1667, 0.268], ["H", 0.8333, 0.5, 0.268], ["H", 0.0, 0.8333, 0.268], ["H", 1.0, 0.3333, 0.268], ["O", 0.0266, 0.1703, 0.904], ["Zr", 0.9736, 0.3413, 0.6861], ["O", 0.3669, 0.3427, 0.9107], ["O", 0.5773, 0.301, 0.8955], ["O", 0.8018, 0.6364, 0.7201], ["O", 0.1672, 0.0265, 0.9014], ["O", 0.827, 0.8353, 0.8958], ["Zr", 0.3178, 0.9066, 0.7475], ["Tb", 0.8757, 0.3922, 0.8167], ["O", 0.6567, 0.3513, 0.667], ["Zr", 0.6947, 0.5828, 0.8123], ["Zr", 0.2491, 0.3086, 0.8166], ["Tb", 0.0607, 0.7462, 0.8071], ["O", 0.1256, 0.79, 0.9605], ["O", 0.1745, 0.5065, 0.905], ["O", 0.4748, 0.4122, 0.8197], ["O", 0.4641, 0.7411, 0.831], ["O", 0.1798, 0.467, 0.7078], ["O", 0.3433, 0.7984, 0.7804], ["O", 0.2402, 0.4448, 0.7888], ["O", 0.9549, 0.0155, 0.7828], ["Tb", 0.4924, 0.2757, 0.7662], ["O", 0.7677, 0.7851, 0.8243], ["Zr", 0.8433, 0.5138, 0.7507], ["O", 0.6827, 0.3309, 0.959], ["O", 0.6418, 0.5606, 0.8642], ["O", 0.6859, 0.3097, 0.7361], ["Zr", 0.5139, 0.324, 0.9363], ["Tb", 0.8569, 0.0156, 0.6921], ["O", 0.252, 0.8227, 0.8347], ["Tb", 0.2922, 0.3428, 0.6953], ["O", 0.1653, 0.9105, 0.7744], ["O", 0.9722, 0.4869, 0.7198], ["O", 0.6621, 0.8367, 0.9597], ["O", 0.7748, 0.0062, 0.8586], ["O", 0.5965, 0.6278, 0.7763], ["O", 0.5264, 0.4932, 0.9579], ["Tb", 0.8054, 0.9939, 0.9319], ["Zr", 0.8344, 0.0668, 0.8124], ["Tb", 0.0695, 0.3753, 0.7529], ["Tb", 0.9896, 0.0053, 0.8689], ["O", 0.3197, 0.0944, 0.7324], ["O", 0.6657, 0.8573, 0.6662], ["O", 0.4572, 0.993, 0.8652], ["O", 0.8938, 0.2375, 0.7844], ["O", 0.3486, 0.1683, 0.958], ["O", 0.0469, 0.854, 0.853], ["O", 0.348, 0.7505, 0.7221], ["Zr", 0.174, 0.653, 0.6953], ["O", 0.124, 0.7781, 0.7213], ["O", 0.6659, 0.9458, 0.7873], ["Tb", 0.2885, 0.6727, 0.8643], ["O", 0.9194, 0.555, 0.915], ["O", 0.3446, 0.7039, 0.666], ["O", 0.4976, 0.38, 0.7177], ["Tb", 0.3711, 0.5454, 0.9303], ["O", 0.4606, 0.6915, 0.8942], ["Tb", 0.4229, 0.6572, 0.7863], ["Zr", 0.0748, 0.35, 0.8746], ["O", 0.0267, 0.5146, 0.6621], ["O", 0.4958, 0.5147, 0.6668], ["O", 0.8642, 0.6844, 0.7788], ["O", 0.988, 0.9566, 0.6655], ["Zr", 0.1312, 0.0643, 0.7554], ["O", 0.7153, 0.1697, 0.8274], ["O", 0.3238, 0.1643, 0.8524], ["Zr", 0.5123, 0.8633, 0.6923], ["O", 0.9966, 0.4737, 0.9609], ["O", 0.2744, 0.1919, 0.7871], ["O", 0.698, 0.1144, 0.9212], ["O", 0.7049, 0.4157, 0.7886], ["O", 0.4923, 0.083, 0.7767], ["Zr", 0.1204, 0.652, 0.9323], ["O", 0.1375, 0.7986, 0.6659], ["O", 0.8255, 0.6624, 0.6641], ["O", 0.0451, 0.1937, 0.8373], ["Tb", 0.668, 0.1419, 0.8754], ["O", 0.825, 0.1699, 0.6642], ["Zr", 0.4537, 0.3598, 0.867], ["O", 0.5088, 0.0119, 0.7211], ["Tb", 0.4767, 0.9537, 0.8153], ["O", 0.0825, 0.4844, 0.8442], ["O", 0.3326, 0.1923, 0.6673], ["Tb", 0.4855, 0.1689, 0.6945], ["O", 0.6826, 0.9099, 0.7243], ["Tb", 0.6963, 0.1121, 0.7502], ["Zr", 0.1668, 0.1596, 0.9323], ["O", 0.2968, 0.6568, 0.9586], ["O", 0.8841, 0.3184, 0.8881], ["Tb", 0.6373, 0.7696, 0.8639], ["O", 0.2888, 0.4043, 0.8595], ["O", 0.8754, 0.1931, 0.9609], ["O", 0.8661, 0.5749, 0.8349], ["O", 0.1111, 0.289, 0.6646], ["Tb", 0.784, 0.8216, 0.7603], ["Zr", 0.9849, 0.8014, 0.6923], ["Zr", 0.841, 0.3242, 0.933], ["O", 0.8991, 0.2052, 0.7218], ["Tb", 0.8725, 0.6611, 0.8794], ["O", 0.1656, 0.2434, 0.7356], ["Zr", 0.6512, 0.5081, 0.6885], ["Zr", 0.2565, 0.9551, 0.8694], ["O", 0.2069, 0.778, 0.8958], ["O", 0.9638, 0.9282, 0.7246], ["O", 0.2089, 0.3354, 0.9583], ["O", 0.0074, 0.023, 0.9587], ["O", 0.4969, 0.0053, 0.6653], ["O", 0.9993, 0.5318, 0.7796]]}, "structure_after_r2scan": {"lattice_angstrom": [[9.567, 5.524, 0.0], [-9.567, 5.524, 0.0], [0.0, 0.0, 44.953]], "sites_fractional": [["Ga", 0.0011, 0.5039, 0.6213], ["Ga", 0.1625, 0.8293, 0.6251], ["Ga", 0.9994, 0.995, 0.6246], ["Ga", 0.1551, 0.3254, 0.6237], ["Ga", 0.3325, 0.6701, 0.6248], ["Ga", 0.3294, 0.1687, 0.6259], ["Ga", 0.4958, 0.5016, 0.6247], ["Ga", 0.6647, 0.8353, 0.6249], ["Ga", 0.4962, 0.9993, 0.6238], ["Ga", 0.664, 0.3351, 0.6243], ["Ga", 0.8313, 0.6676, 0.6226], ["Ga", 0.8282, 0.1656, 0.6229], ["N", 0.1686, 0.6692, 0.6089], ["N", 0.3282, 1.0, 0.6111], ["N", 0.1626, 0.1632, 0.6099], ["N", 0.3263, 0.4978, 0.6115], ["N", 0.4991, 0.8342, 0.6096], ["N", 0.4973, 0.3352, 0.6102], ["N", 0.663, 0.6679, 0.6102], ["N", 0.8337, 0.9999, 0.6103], ["N", 0.6622, 0.168, 0.6099], ["N", 0.8308, 0.4997, 0.6096], ["N", 0.9988, 0.831, 0.6091], ["N", 0.9946, 0.3328, 0.6087], ["Ga", 0.1678, 0.6679, 0.5661], ["Ga", 0.3322, 0.0001, 0.5673], ["Ga", 0.1664, 0.1658, 0.5667], ["Ga", 0.3323, 0.4999, 0.5672], ["Ga", 0.5001, 0.8335, 0.5666], ["Ga", 0.4994, 0.3334, 0.5669], ["Ga", 0.6659, 0.667, 0.5667], ["Ga", 0.8337, 0.9996, 0.5668], ["Ga", 0.6659, 0.167, 0.5665], ["Ga", 0.8326, 0.4996, 0.5662], ["Ga", 0.0005, 0.8334, 0.5663], ["Ga", 0.9995, 0.3331, 0.5659], ["N", 0.0, 0.5, 0.5521], ["N", 0.1667, 0.8333, 0.5521], ["N", 0.0, 0.0, 0.5521], ["N", 0.1667, 0.3333, 0.5521], ["N", 0.3333, 0.6667, 0.5521], ["N", 0.3333, 0.1667, 0.5521], ["N", 0.5, 0.5, 0.5521], ["N", 0.6667, 0.8333, 0.5521], ["N", 0.5, 0.0, 0.5521], ["N", 0.6667, 0.3333, 0.5521], ["N", 0.8333, 0.6667, 0.5521], ["N", 0.8333, 0.1667, 0.5521], ["Ga", 0.0, 0.5, 0.5086], ["Ga", 0.1667, 0.8333, 0.5086], ["Ga", 0.0, 0.0, 0.5086], ["Ga", 0.1667, 0.3333, 0.5086], ["Ga", 0.3333, 0.6667, 0.5086], ["Ga", 0.3333, 0.1667, 0.5086], ["Ga", 0.5, 0.5, 0.5086], ["Ga", 0.6667, 0.8333, 0.5086], ["Ga", 0.5, 0.0, 0.5086], ["Ga", 0.6667, 0.3333, 0.5086], ["Ga", 0.8333, 0.6667, 0.5086], ["Ga", 0.8333, 0.1667, 0.5086], ["N", 0.1667, 0.6667, 0.4944], ["N", 0.3333, 1.0, 0.4944], ["N", 0.1667, 0.1667, 0.4944], ["N", 0.3333, 0.5, 0.4944], ["N", 0.5, 0.8333, 0.4944], ["N", 0.5, 0.3333, 0.4944], ["N", 0.6667, 0.6667, 0.4944], ["N", 0.8333, 1.0, 0.4944], ["N", 0.6667, 0.1667, 0.4944], ["N", 0.8333, 0.5, 0.4944], ["N", 0.0, 0.8333, 0.4944], ["N", 1.0, 0.3333, 0.4944], ["Ga", 0.1667, 0.6667, 0.4508], ["Ga", 0.3333, 1.0, 0.4508], ["Ga", 0.1667, 0.1667, 0.4508], ["Ga", 0.3333, 0.5, 0.4508], ["Ga", 0.5, 0.8333, 0.4508], ["Ga", 0.5, 0.3333, 0.4508], ["Ga", 0.6667, 0.6667, 0.4508], ["Ga", 0.8333, 1.0, 0.4508], ["Ga", 0.6667, 0.1667, 0.4508], ["Ga", 0.8333, 0.5, 0.4508], ["Ga", 0.0, 0.8333, 0.4508], ["Ga", 1.0, 0.3333, 0.4508], ["N", 0.0, 0.5, 0.4366], ["N", 0.1667, 0.8333, 0.4366], ["N", 0.0, 0.0, 0.4366], ["N", 0.1667, 0.3333, 0.4366], ["N", 0.3333, 0.6667, 0.4366], ["N", 0.3333, 0.1667, 0.4366], ["N", 0.5, 0.5, 0.4366], ["N", 0.6667, 0.8333, 0.4366], ["N", 0.5, 0.0, 0.4366], ["N", 0.6667, 0.3333, 0.4366], ["N", 0.8333, 0.6667, 0.4366], ["N", 0.8333, 0.1667, 0.4366], ["Ga", 0.0, 0.5, 0.3931], ["Ga", 0.1667, 0.8333, 0.3931], ["Ga", 0.0, 0.0, 0.3931], ["Ga", 0.1667, 0.3333, 0.3931], ["Ga", 0.3333, 0.6667, 0.3931], ["Ga", 0.3333, 0.1667, 0.3931], ["Ga", 0.5, 0.5, 0.3931], ["Ga", 0.6667, 0.8333, 0.3931], ["Ga", 0.5, 0.0, 0.3931], ["Ga", 0.6667, 0.3333, 0.3931], ["Ga", 0.8333, 0.6667, 0.3931], ["Ga", 0.8333, 0.1667, 0.3931], ["N", 0.1667, 0.6667, 0.3788], ["N", 0.3333, 1.0, 0.3788], ["N", 0.1667, 0.1667, 0.3788], ["N", 0.3333, 0.5, 0.3788], ["N", 0.5, 0.8333, 0.3788], ["N", 0.5, 0.3333, 0.3788], ["N", 0.6667, 0.6667, 0.3788], ["N", 0.8333, 1.0, 0.3788], ["N", 0.6667, 0.1667, 0.3788], ["N", 0.8333, 0.5, 0.3788], ["N", 0.0, 0.8333, 0.3788], ["N", 1.0, 0.3333, 0.3788], ["H", 0.3333, 1.0, 0.3561], ["H", 0.1667, 0.1667, 0.3561], ["H", 0.3333, 0.5, 0.3561], ["H", 0.5, 0.8333, 0.3561], ["H", 0.6667, 0.6667, 0.3561], ["H", 0.6667, 0.1667, 0.3561], ["H", 0.8333, 0.5, 0.3561], ["H", 0.0, 0.8333, 0.3561], ["H", 1.0, 0.3333, 0.3561], ["Ga", 0.0066, 0.4978, 0.0006], ["Ga", 0.1633, 0.8272, 0.9987], ["Ga", 0.0016, 0.0034, 0.9989], ["Ga", 0.1726, 0.3358, 0.9976], ["Ga", 0.3293, 0.6669, 0.9985], ["Ga", 0.3351, 0.1666, 0.9994], ["Ga", 0.5049, 0.4999, 0.9985], ["Ga", 0.6677, 0.8335, 0.9988], ["Ga", 0.5027, 0.9992, 0.0063], ["Ga", 0.6718, 0.3337, 0.0], ["Ga", 0.8371, 0.6685, 0.0063], ["Ga", 0.845, 0.1701, 0.0002], ["N", 0.1667, 0.6663, 0.0154], ["N", 0.3329, 0.9976, 0.0132], ["N", 0.1706, 0.167, 0.0139], ["N", 0.3404, 0.5043, 0.0131], ["N", 0.4991, 0.831, 0.0142], ["N", 0.504, 0.3322, 0.0137], ["N", 0.6687, 0.6663, 0.0143], ["N", 0.8345, 0.999, 0.0144], ["N", 0.6719, 0.1671, 0.014], ["N", 0.8371, 0.5002, 0.0142], ["N", 0.0022, 0.8373, 0.0144], ["N", 0.0088, 0.3346, 0.0155], ["Ga", 0.167, 0.6665, 0.0578], ["Ga", 0.3316, 0.9997, 0.0578], ["Ga", 0.1668, 0.1675, 0.0571], ["Ga", 0.3335, 0.5002, 0.0566], ["Ga", 0.4993, 0.8308, 0.058], ["Ga", 0.5, 0.3335, 0.0573], ["Ga", 0.6652, 0.6664, 0.058], ["Ga", 0.8338, 0.9998, 0.0573], ["Ga", 0.669, 0.1679, 0.0582], ["Ga", 0.8344, 0.4991, 0.0583], ["Ga", 0.0017, 0.8359, 0.0581], ["Ga", 0.0023, 0.3336, 0.0579], ["N", 0.0, 0.5, 0.072], ["N", 0.1667, 0.8333, 0.072], ["N", 0.0, 0.0, 0.072], ["N", 0.1667, 0.3333, 0.072], ["N", 0.3333, 0.6667, 0.072], ["N", 0.3333, 0.1667, 0.072], ["N", 0.5, 0.5, 0.072], ["N", 0.6667, 0.8333, 0.072], ["N", 0.5, 0.0, 0.072], ["N", 0.6667, 0.3333, 0.072], ["N", 0.8333, 0.6667, 0.072], ["N", 0.8333, 0.1667, 0.072], ["Ga", 0.0, 0.5, 0.1155], ["Ga", 0.1667, 0.8333, 0.1155], ["Ga", 0.0, 0.0, 0.1155], ["Ga", 0.1667, 0.3333, 0.1155], ["Ga", 0.3333, 0.6667, 0.1155], ["Ga", 0.3333, 0.1667, 0.1155], ["Ga", 0.5, 0.5, 0.1155], ["Ga", 0.6667, 0.8333, 0.1155], ["Ga", 0.5, 0.0, 0.1155], ["Ga", 0.6667, 0.3333, 0.1155], ["Ga", 0.8333, 0.6667, 0.1155], ["Ga", 0.8333, 0.1667, 0.1155], ["N", 0.1667, 0.6667, 0.1298], ["N", 0.3333, 1.0, 0.1298], ["N", 0.1667, 0.1667, 0.1298], ["N", 0.3333, 0.5, 0.1298], ["N", 0.5, 0.8333, 0.1298], ["N", 0.5, 0.3333, 0.1298], ["N", 0.6667, 0.6667, 0.1298], ["N", 0.8333, 1.0, 0.1298], ["N", 0.6667, 0.1667, 0.1298], ["N", 0.8333, 0.5, 0.1298], ["N", 0.0, 0.8333, 0.1298], ["N", 1.0, 0.3333, 0.1298], ["Ga", 0.1667, 0.6667, 0.1733], ["Ga", 0.3333, 1.0, 0.1733], ["Ga", 0.1667, 0.1667, 0.1733], ["Ga", 0.3333, 0.5, 0.1733], ["Ga", 0.5, 0.8333, 0.1733], ["Ga", 0.5, 0.3333, 0.1733], ["Ga", 0.6667, 0.6667, 0.1733], ["Ga", 0.8333, 1.0, 0.1733], ["Ga", 0.6667, 0.1667, 0.1733], ["Ga", 0.8333, 0.5, 0.1733], ["Ga", 0.0, 0.8333, 0.1733], ["Ga", 1.0, 0.3333, 0.1733], ["N", 0.0, 0.5, 0.1876], ["N", 0.1667, 0.8333, 0.1876], ["N", 0.0, 0.0, 0.1876], ["N", 0.1667, 0.3333, 0.1876], ["N", 0.3333, 0.6667, 0.1876], ["N", 0.3333, 0.1667, 0.1876], ["N", 0.5, 0.5, 0.1876], ["N", 0.6667, 0.8333, 0.1876], ["N", 0.5, 0.0, 0.1876], ["N", 0.6667, 0.3333, 0.1876], ["N", 0.8333, 0.6667, 0.1876], ["N", 0.8333, 0.1667, 0.1876], ["Ga", 0.0, 0.5, 0.2311], ["Ga", 0.1667, 0.8333, 0.2311], ["Ga", 0.0, 0.0, 0.2311], ["Ga", 0.1667, 0.3333, 0.2311], ["Ga", 0.3333, 0.6667, 0.2311], ["Ga", 0.3333, 0.1667, 0.2311], ["Ga", 0.5, 0.5, 0.2311], ["Ga", 0.6667, 0.8333, 0.2311], ["Ga", 0.5, 0.0, 0.2311], ["Ga", 0.6667, 0.3333, 0.2311], ["Ga", 0.8333, 0.6667, 0.2311], ["Ga", 0.8333, 0.1667, 0.2311], ["N", 0.1667, 0.6667, 0.2453], ["N", 0.3333, 1.0, 0.2453], ["N", 0.1667, 0.1667, 0.2453], ["N", 0.3333, 0.5, 0.2453], ["N", 0.5, 0.8333, 0.2453], ["N", 0.5, 0.3333, 0.2453], ["N", 0.6667, 0.6667, 0.2453], ["N", 0.8333, 1.0, 0.2453], ["N", 0.6667, 0.1667, 0.2453], ["N", 0.8333, 0.5, 0.2453], ["N", 0.0, 0.8333, 0.2453], ["N", 1.0, 0.3333, 0.2453], ["H", 0.3333, 1.0, 0.268], ["H", 0.1667, 0.1667, 0.268], ["H", 0.3333, 0.5, 0.268], ["H", 0.5, 0.8333, 0.268], ["H", 0.6667, 0.6667, 0.268], ["H", 0.6667, 0.1667, 0.268], ["H", 0.8333, 0.5, 0.268], ["H", 0.0, 0.8333, 0.268], ["H", 1.0, 0.3333, 0.268], ["O", 0.0293, 0.1747, 0.9041], ["Zr", 0.9768, 0.3406, 0.6862], ["O", 0.3662, 0.345, 0.9109], ["O", 0.576, 0.3042, 0.8949], ["O", 0.8049, 0.6323, 0.7194], ["O", 0.1685, 0.0298, 0.9019], ["O", 0.8292, 0.8395, 0.8949], ["Zr", 0.317, 0.9069, 0.7471], ["Tb", 0.8769, 0.3939, 0.8166], ["O", 0.6567, 0.3502, 0.6661], ["Zr", 0.6938, 0.5804, 0.8114], ["Zr", 0.2484, 0.3035, 0.8171], ["Tb", 0.0629, 0.7442, 0.8063], ["O", 0.1224, 0.7903, 0.9602], ["O", 0.1783, 0.5119, 0.9054], ["O", 0.4743, 0.4098, 0.8199], ["O", 0.4648, 0.745, 0.8306], ["O", 0.182, 0.4663, 0.707], ["O", 0.3409, 0.7979, 0.7801], ["O", 0.2387, 0.4408, 0.7894], ["O", 0.9578, 0.021, 0.7833], ["Tb", 0.4926, 0.2798, 0.7653], ["O", 0.7617, 0.7844, 0.8211], ["Zr", 0.8455, 0.5139, 0.7504], ["O", 0.6813, 0.3291, 0.9586], ["O", 0.6418, 0.5635, 0.8634], ["O", 0.6887, 0.3124, 0.7351], ["Zr", 0.5136, 0.3251, 0.9358], ["Tb", 0.855, 0.014, 0.6923], ["O", 0.254, 0.825, 0.8351], ["Tb", 0.2933, 0.3417, 0.6949], ["O", 0.1649, 0.9112, 0.7739], ["O", 0.9767, 0.4865, 0.7199], ["O", 0.6579, 0.8293, 0.9594], ["O", 0.7757, 0.0079, 0.8578], ["O", 0.5915, 0.62, 0.7752], ["O", 0.53, 0.4949, 0.9578], ["Tb", 0.805, 0.9899, 0.9315], ["Zr", 0.8355, 0.0707, 0.8119], ["Tb", 0.0712, 0.3751, 0.7528], ["Tb", 0.9951, 0.0125, 0.8685], ["O", 0.3163, 0.0927, 0.7313], ["O", 0.6635, 0.8577, 0.6656], ["O", 0.4566, 0.0086, 0.8638], ["O", 0.8922, 0.2389, 0.7837], ["O", 0.3493, 0.1689, 0.9578], ["O", 0.0463, 0.8548, 0.8529], ["O", 0.3452, 0.7501, 0.7218], ["Zr", 0.1714, 0.6512, 0.6955], ["O", 0.121, 0.7766, 0.7212], ["O", 0.6668, 0.9478, 0.7869], ["Tb", 0.2894, 0.674, 0.864], ["O", 0.9202, 0.556, 0.9152], ["O", 0.3423, 0.703, 0.6656], ["O", 0.4975, 0.3775, 0.7173], ["Tb", 0.3786, 0.5545, 0.9304], ["O", 0.4652, 0.6994, 0.8941], ["Tb", 0.4191, 0.6537, 0.7864], ["Zr", 0.0786, 0.3554, 0.8747], ["O", 0.0228, 0.5113, 0.662], ["O", 0.4984, 0.5124, 0.6663], ["O", 0.8633, 0.6823, 0.7781], ["O", 0.9864, 0.9545, 0.6653], ["Zr", 0.1298, 0.0632, 0.7548], ["O", 0.7145, 0.1703, 0.8265], ["O", 0.3068, 0.1694, 0.8517], ["Zr", 0.5098, 0.8614, 0.692], ["O", 0.9978, 0.4733, 0.9607], ["O", 0.2746, 0.1948, 0.786], ["O", 0.6995, 0.1137, 0.9212], ["O", 0.7058, 0.4151, 0.7883], ["O", 0.4903, 0.0836, 0.7754], ["Zr", 0.1202, 0.6526, 0.932], ["O", 0.1338, 0.7951, 0.6656], ["O", 0.8238, 0.6612, 0.6637], ["O", 0.0437, 0.201, 0.8376], ["Tb", 0.6708, 0.1427, 0.8748], ["O", 0.8273, 0.1715, 0.6638], ["Zr", 0.4521, 0.3638, 0.8668], ["O", 0.5071, 0.01, 0.7205], ["Tb", 0.4782, 0.957, 0.8146], ["O", 0.0829, 0.4893, 0.8448], ["O", 0.3318, 0.1906, 0.6663], ["Tb", 0.4849, 0.1679, 0.6942], ["O", 0.6793, 0.9075, 0.7242], ["Tb", 0.6955, 0.1117, 0.7498], ["Zr", 0.1678, 0.1627, 0.9324], ["O", 0.299, 0.6625, 0.9586], ["O", 0.8866, 0.3209, 0.8883], ["Tb", 0.6396, 0.7719, 0.8626], ["O", 0.2919, 0.4153, 0.8594], ["O", 0.8765, 0.1913, 0.9608], ["O", 0.8658, 0.5777, 0.8345], ["O", 0.1119, 0.2878, 0.6638], ["Tb", 0.7809, 0.8226, 0.7618], ["Zr", 0.9828, 0.7998, 0.6925], ["Zr", 0.8418, 0.3226, 0.9331], ["O", 0.8983, 0.204, 0.7215], ["Tb", 0.8733, 0.6634, 0.8792], ["O", 0.1636, 0.2412, 0.7349], ["Zr", 0.6531, 0.5055, 0.6885], ["Zr", 0.2541, 0.9557, 0.8693], ["O", 0.2085, 0.7817, 0.896], ["O", 0.9608, 0.9261, 0.7249], ["O", 0.2113, 0.3385, 0.9584], ["O", 0.0064, 0.0218, 0.9583], ["O", 0.4964, 0.004, 0.6646], ["O", 0.0014, 0.5334, 0.7796]]}, "definitions": "The barrier for holes is the channel's valence edge less the insulator's, and that for electrons is the insulator's conduction edge less the channel's. By our own rule, the glass's valence edge passes over one filled level for every 20 anions, which in oxides usually puts it 0.2 to 0.7 eV under the highest, and with nitrogen can put it further. Its conduction edge passes over up to as many empty levels that are spread over fewer than ten atoms.", "run_times": ["r²SCAN and HSE06 on the channel's crystal in our DFT code (4 atoms): 11 s on 16 vCPUs (Intel Xeon).", "melt, quench and vibrations of the glass with PET-MAD, 6 runs (99 atoms): 1,735 to 2,112 s each on 4 vCPUs (AMD EPYC).", "r²SCAN relaxation of the glass in our DFT code, 6 runs (99 atoms): 148 to 785 s each on 16 vCPUs (AMD EPYC).", "levels of the glass in our DFT code, once with HSE06 and twice with dielectric-dependent PBE0, 6 runs (99 atoms): 229 to 512 s each on 16 vCPUs (AMD EPYC, Intel Xeon).", "melt and quench of the insulator on the channel with PET-MAD, 10 runs (276 atoms): 884 to 5,832 s each on 16 vCPUs (AMD EPYC, Intel Xeon).", "r²SCAN relaxation of the stack in our DFT code, 10 runs (366 atoms): 311 to 855 s each on 16 vCPUs (AMD EPYC, Intel Xeon)."]}